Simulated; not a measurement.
{"formula": "Fr2KBr3", "space_group": "P-3m1", "property": "electric field gradients and quadrupole couplings", "method": {"name": "r²SCAN+rVV10", "program": "dft", "known_error": "In our tests on 74 crystals, 83 quadrupole couplings of various elements lay typically 10% from the measured ones, and within 25% four times in five, though small ones can be far off."}, "notes": ["The gradients are for atoms at rest. Vzz is the tensor's principal value of largest size. A coupling is the size of eQVzz/h, for the isotope's tabulated quadrupole moment Q (Stone, IAEA, INDC(NDS)-0833, 2021). A site's number counts its element's sites in the structure's order.", "We haven't compared a gradient at Fr with measurement, so the known error doesn't cover it.", "The values leave out spin–orbit coupling.", "The remaining notes are on the crystal's structure and ground state.", "Nearly all the compounds of Fr from which the hull is built are copies of like elements' compounds, so a missing competing phase is likelier than usual.", "The gap of a halide in r²SCAN+rVV10 is typically 25 to 35% too narrow, by our tests.", "With spin–orbit coupling a gap in r²SCAN+rVV10 is usually too narrow, so it needn't be nearer the real one than the gap without."], "structure": {"cell": {"a": 4.946, "c": 12.576}, "sites": [["Fr", "2d", "1/3", "2/3", 0.3188], ["K", "1a", 0, 0, 0], ["Br", "1b", 0, 0, 0.5], ["Br", "2d", "1/3", "2/3", 0.8629]], "relaxed_in": "r²SCAN+rVV10", "starting_structure": "a guess, made by putting other elements into another crystal's structure, with its cell estimated from like compounds, by learned potentials and a fit to DFT's volumes"}, "values": {"sites": {"Fr": {"Vzz_1e21_V_per_m2": -10.4, "asymmetry": 0.0}, "K": {"Vzz_1e21_V_per_m2": 0.9, "asymmetry": 0.0, "isotope": "39K", "quadrupole_coupling_size_MHz": 1.31, "highest_NQR_line_MHz": 0.657}, "Br1": {"Vzz_1e21_V_per_m2": 1.37, "asymmetry": 0.0, "Vzz_axis": "along c", "isotope": "79Br", "quadrupole_coupling_size_MHz": 10.2, "highest_NQR_line_MHz": 5.1}, "Br2": {"Vzz_1e21_V_per_m2": -0.69, "asymmetry": 0.0, "Vzz_axis": "along c", "isotope": "79Br", "quadrupole_coupling_size_MHz": 5.18, "highest_NQR_line_MHz": 2.59}}}, "ground_state": {"method": "r²SCAN+rVV10", "program": "dft", "energy_above_hull_meV_per_atom": 49, "magnetic_order": "none"}, "notes_on_the_results": {"notes": ["By Löwdin's projections, Br1's p orbital along the axis of Vzz holds 1.92 electrons, and the two across it 1.93 each on average; Br2's p orbital along the axis of Vzz holds 1.93 electrons, and the two across it 1.93 each on average. These counts move charge from anions to cations, so they compare only between sites with like neighbours, and to about 0.03 electron. In our tests an imbalance of under 0.2 electron followed the gradient poorly."]}, "run_times": {"this_property": ["r²SCAN+rVV10 single point with electric field gradients (6 atoms, 144 k-points): 10 s on 4 vCPUs (AMD EPYC).", "r²SCAN+rVV10 single point (6 atoms, 144 k-points): 29 s on 4 vCPUs (Intel Xeon).", "Together these used 2.6 vCPU-minutes."]}}